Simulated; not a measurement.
{"formula": "CoSbTe", "space_group": "P2_13", "property": "spin–orbit splittings at the band edges", "method": {"name": "r²SCAN with spin–orbit coupling", "program": "dft", "known_error": "In our tests on 11 semiconductors with no atom heavier than tellurium, r²SCAN's split-off energies were typically 5% under the measured ones (in Carrier and Wei, arXiv:cond-mat/0403409), while its gaps are usually too narrow, and its spin splittings have had only one test against measurement (Sakano et al., arXiv:1205.3005)."}, "notes": ["The bands, and so the gap, were made self-consistent with spin–orbit coupling, with no atom moved.", "Coordinates of k are in the reciprocal axes of the conventional cell."], "caution": "The crystal's structure or ground state is in some doubt; see the notes after the results.", "values": {"r²SCAN_gap_without_the_coupling_eV": 0.48, "r²SCAN_gap_with_the_coupling_eV": 0.47, "valence_top_at": "near k = (0.32, 0.3, 0)", "conduction_bottom_at": "near k = (0.04, 0, 0)", "valence_spin_splitting_meV": 11, "conduction_spin_splitting_meV": 4}, "structure": {"cell": {"a": 6.25}, "sites": [["Co", "4a", 0.2501, 0.2501, 0.2501], ["Sb", "4a", 0.6192, 0.6192, 0.6192], ["Te", "4a", 0.8797, 0.8797, 0.8797]], "relaxed_in": "r²SCAN", "starting_structure": "a calculated one from the Alexandria database"}, "ground_state": {"method": "r²SCAN", "program": "dft", "energy_above_hull_meV_per_atom": 43, "magnetic_order": "none"}, "notes_on_the_results": {"notes": ["Without the coupling, neither edge is a threefold level that lies clear of the other bands, so no split-off energy is given.", "Spins at the valence edge: the band's two branches lie 11 meV apart. The edge is a valley away from the k-points at which time reversal makes them meet, so it has no linear coefficient.", "Spins at the conduction edge: the band's two branches lie 3.9 meV apart. The edge lies 0.042 Å⁻¹ from Γ, where time reversal makes them meet, and 5.3 meV lower than the band there. That is more than the splitting, so the edge has been moved by something else, and no linear coefficient describes it.", "The remaining notes are on the crystal's structure and ground state.", "The crystal lies 43 meV per atom above another structure of this formula, one built by analogy with a form of FeSbTe, in space group P2_1/c.", "Without spin–orbit coupling, a narrow gap in r²SCAN of a compound of Sb, Te, Hg or Tl can be too wide as well as too narrow."]}, "run_times": {"this_property": ["r²SCAN+SOC single point with band energies (12 atoms, 54 k-points, with a search for the band edges over many further k-points): 37 s on 16 vCPUs (AMD EPYC)."]}}